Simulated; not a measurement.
{"material": "amorphous Ge₂₅Si₈S₃₄Se₃₃", "nominal_atomic_percent": {"Ge": 25.0, "S": 34.0, "Se": 33.0, "Si": 8.0}, "how_its_cells_were_made": "A learned potential (a NEP) cooled 6 melts of about 100 atoms (starting temperature 1200 K) at 0.7 K/ps, under 0.3 GPa, and another, PET-MAD, annealed them. VASP, in r²SCAN+rVV10 without spin, then relaxed each glass's atoms and volume at 0 K. The melts were cooled under a load, which was chosen to bring six trial glasses near their measured densities. So fast a quench leaves more disorder than a real glass has, and the composition may really crystallise or unmix.", "cell": "Number 1 of 6. One cell's values scatter about the glass's.", "atoms_in_the_cell": {"Ge": 25, "S": 34, "Se": 33, "Si": 8}, "structure": {"method": "A learned potential's quench, last relaxed in r²SCAN+rVV10 by our DFT code.", "cubic_cell_side_angstrom": 14.212, "positions_angstrom": {"Ge": [[8.45, 10.36, 1.15], [3.39, 11.91, 3.21], [0.48, 0.32, 10.31], [2.27, 2.96, 11.37], [7.7, 10.5, 7.81], [10.08, 1.02, 1.96], [0.09, 3.89, 6.09], [0.28, 1.62, 14.08], [9.34, 12.8, 10.11], [2.69, 8.94, 4.86], [12.53, 2.98, 9.47], [6.32, 5.47, 12.96], [7.29, 3.58, 10.82], [0.08, 6.56, 3.96], [8.32, 13.51, 13.61], [10.59, 9.04, 10.82], [8.12, 1.66, 8.48], [1.05, 12.27, 5.53], [7.14, 5.46, 5.44], [3.56, 11.16, 11.09], [9.21, 4.48, 0.74], [12.69, 6.94, 10.22], [0.3, 13.33, 2.31], [5.24, 11.92, 0.15], [9.75, 10.16, 4.64]], "S": [[12.62, 13.01, 1.07], [1.35, 7.11, 12.44], [2.25, 7.01, 3.81], [11.14, 13.3, 2.44], [7.05, 8.36, 8.18], [6.25, 13.25, 12.86], [6.17, 10.88, 6.24], [3.12, 12.99, 5.15], [7.34, 6.67, 0.36], [0.9, 2.43, 9.66], [4.28, 2.81, 4.83], [13.09, 7.36, 5.66], [1.47, 11.45, 2.15], [9.53, 11.71, 13.93], [1.0, 1.82, 6.0], [14.04, 4.36, 3.91], [7.12, 4.21, 3.57], [13.78, 13.52, 4.41], [7.22, 1.65, 6.41], [10.86, 7.62, 9.11], [6.78, 5.79, 10.81], [4.26, 5.98, 13.67], [5.88, 4.86, 7.19], [1.6, 0.74, 1.45], [9.27, 4.95, 5.96], [9.9, 8.65, 1.04], [10.35, 5.77, 13.33], [6.91, 3.31, 13.01], [3.98, 2.14, 7.96], [8.02, 0.63, 1.17], [12.93, 2.59, 1.19], [0.8, 10.03, 5.32], [4.21, 9.86, 3.5], [9.91, 7.95, 4.42]], "Se": [[11.02, 2.26, 0.15], [9.72, 14.16, 8.18], [8.48, 8.75, 11.88], [3.15, 11.39, 13.47], [3.61, 8.44, 7.0], [10.01, 1.89, 4.15], [11.19, 11.31, 10.29], [1.38, 3.61, 13.42], [1.14, 10.57, 10.98], [12.46, 8.4, 12.11], [3.45, 4.69, 10.34], [3.31, 0.89, 11.98], [7.26, 11.68, 9.85], [0.42, 7.54, 8.95], [13.27, 13.76, 8.59], [12.65, 4.76, 11.09], [9.51, 0.27, 11.81], [10.59, 5.19, 2.62], [0.37, 11.97, 7.8], [2.01, 4.97, 6.92], [2.74, 13.71, 10.15], [13.58, 0.14, 12.41], [11.99, 10.62, 4.09], [5.03, 13.21, 2.15], [6.48, 7.6, 4.64], [6.36, 1.54, 10.05], [6.27, 9.81, 0.4], [9.18, 3.61, 9.39], [9.87, 10.79, 6.94], [12.35, 4.21, 7.31], [3.9, 8.1, 10.47], [8.07, 11.21, 3.35], [13.1, 7.64, 2.23]], "Si": [[9.14, 7.44, 13.65], [3.26, 6.39, 11.86], [1.6, 8.39, 10.71], [9.24, 4.07, 4.0], [5.81, 8.78, 6.5], [2.78, 2.9, 6.37], [5.48, 2.84, 6.6], [11.98, 8.34, 4.11]]}}, "density": {"method": "The volume that VASP's r²SCAN+rVV10 gave after the learned potential's quench.", "known_error": "It was about 4% under the measured density in 32 chalcogenide glasses and films.", "g_per_cm3": 3.32}, "thermal_conductivity": {"method": "Calculated by the harmonic theory of Allen and Feldman, in r²SCAN+rVV10 without spin, by our plane-wave PAW DFT code. That relaxed the cell's atoms again at its volume, to 0.003 eV/Å, and found its force constants by perturbation theory, at 300 eV and Γ. They were interpolated to 4×4×4 wavevectors, with the long-ranged forces of the Born charges. A mode's diffusivity sums its couplings to the others by the heat flux, and we gave that sum's delta function a Gaussian's standard deviation of 0.57 meV, which is four spacings of the lower half of the modes. The modes have Bose–Einstein statistics, and the structure is frozen at every temperature. Anharmonicity, the long free paths of sound waves, any electrons' heat and a film's interfaces are left out.", "known_error": "It usually reads low, and it failed its check on changes. For about 35 chalcogenide glasses and films at room temperature, it gave a median of about 0.75 of the measured value, and 0.6 to 1.15 for eight in ten. Most bulk selenides read about 0.7, as did Ge₂Sb₂Te₅, the best-measured film, while one laboratory's films and two Te-rich glasses mostly read high. It followed the changes among bulk Ge–Ga–Se glasses, but among like tellurides it did worse than assuming none. Other temperatures are unchecked, and many such glasses soften or crystallise below 600 K.", "at_300_k_w_per_m_k": 0.172, "along_x_y_and_z_at_300_k_w_per_m_k": [0.193, 0.176, 0.147], "by_temperature_w_per_m_k": {"100 K": 0.146, "150 K": 0.159, "200 K": 0.166, "250 K": 0.17, "300 K": 0.172, "400 K": 0.174, "500 K": 0.175, "600 K": 0.176}}, "dielectric_response": {"method": "Perturbation theory in r²SCAN+rVV10 by our DFT code, on one shifted k-point, with the ions' part from the harmonic modes at Γ. One soft mode can dominate that part in a cell.", "known_error": "These weren't checked against measurements, and defect levels in a quenched cell's gap can inflate them. In 99 chalcogenide cells the electronic constant was a median 6% above that of a method in VASP, and the static one 9%.", "electronic_dielectric_constant": 5.22, "static_dielectric_constant": 7.37, "mean_born_charges_e": {"Ge": 2.47, "S": -1.34, "Se": -1.07, "Si": 2.39}}, "run_times": ["r²SCAN+rVV10 relaxation, perturbation theory with a field and Allen–Feldman sums in our DFT code (100 atoms): 744 s on 16 vCPUs (AMD EPYC)."]}